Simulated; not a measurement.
{"formula": "ScCo2Zn", "space_group": "Cmcm", "property": "magnetic moments under pressure", "method": {"name": "r²SCAN, from cells of slightly less and more volume with the shape and atoms relaxed, at 0 K", "program": "dft", "known_error": "In our tests of r²SCAN on three strongly magnetic metals, the net moment's fall with pressure was within 12% of the measured one in two of them, but three times too small in YFe₂, and in 29 crystals whose d ln m/d ln V was 1 or more, another meta-GGA found no magnetic order in half, and typically differed by a factor of two in the rest."}, "notes": ["The remaining notes are on the crystal's structure and ground state.", "r²SCAN puts the magnetic metals Cr, Fe and Co too low in energy beside many of their compounds, so one that has been made can seem unstable, most of all where that element is among its competing phases.", "r²SCAN can give a metal moments that are too large, or that the real one lacks, and can choose the wrong order."], "caution": "The crystal's structure or ground state is in some doubt; see the notes after the results.", "values": {"log_moment_slope_with_log_volume": 1.35, "hydrostatic_bulk_modulus_GPa": 109}, "structure": {"cell": {"a": 5.512, "b": 9.224, "c": 4.335}, "sites": [["Sc", "4c", 0, 0.1475, 0.25], ["Co", "8g", 0.2144, 0.421, 0.25], ["Zn", "4c", 0, 0.667, 0.25]], "relaxed_in": "r²SCAN", "starting_structure": "a calculated one from the Open Quantum Materials Database"}, "ground_state": {"method": "r²SCAN", "program": "dft", "energy_above_hull_meV_per_atom": 127, "magnetic_order": "antiferromagnetic"}, "notes_on_the_results": {"notes": ["With 2% less and more volume (steps of 0.02 in ln V), and the shape and atoms relaxed, in the same magnetic order, the pressure changes by +2.27 and −2.08 GPa, which is a bulk modulus of 109 GPa. Each 1% of volume changes a by 0.31%, b by 0.49% and c by 0.20%.", "The integral of the spin density's size, which is 0.87 μB per atom, changes by −2.77% when squeezed and by +2.61% when stretched, so d ln m/d ln V is 1.35.", "The remaining notes are on the crystal's structure and ground state.", "In its magnetic order, a distortion strains the crystal by up to 1.7% and shifts atoms by up to 0.04 Å, which is averaged out in the structure that is given."]}, "run_times": {"this_property": ["r²SCAN relaxation in a fixed cell, 7 runs (16 atoms, 392 k-points, spin-polarised): from 68 s (2 steps) to 2.1 min (4 steps) on 16 vCPUs (Intel Xeon), summing to 11 min."]}}